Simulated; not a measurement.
{"formula": "BiSbTe3", "space_group": "P2/m", "property": "a dopant's or impurity's charge states, levels and formation energy", "of": {"defect": "F on Te's site", "site": ["Te", "1e", 0.5, 0.5, 0]}, "series": ["Guests on Te's site in BiSbTe3 (P2/m)", "F on Te's site in different crystals"], "results": {"r²SCAN+rVV10": {"method": {"name": "r²SCAN+rVV10 supercell at one k-point, searched from several starting structures in PBEsol, corrected for its size, and set against HSE06's band edges, with the energies of the states that are stable or nearly so from a larger supercell of 100 atoms at four k-points", "program": "VASP 6.6.1 for the supercells and the alignment of the band edges, and our DFT code for the host's permittivities, gap in HSE06 and competing phases, with our own scripts for the search, the relaxations and the size correction", "known_error": "As it's run here, 16 levels of single donors were 0.12 eV from measured ones on average, or 39% of their mean depth. It gave no value for 4 more, which may be the harder ones. For impurities of all sorts it missed our pass mark in Ge, since it lacked over a fifth of the levels and it often mistook the change from one guest to another: 29 levels were 24% of the gap off on average, and mostly too high. The tests of the method as it's run here weren't blind: the calculation, and our rules for which values count, were refined after results on those cases had been seen, though nothing was fitted to them. With earlier builds and no larger supercell, a blind test missed our pass mark on 20 donors, whose depths were 0.15 eV from measured ones on average (75% of the mean depth). Formation energies were checked only for 8 interstitial 3d metals in Si, and were 0.43 eV (16%) from measured ones on average, and mostly too low.", "formation_energies": "They are VASP's, all raised by 0.05 eV, which is our DFT code's difference from it on single points at a charge of +1, each with its own elements. That is because VASP's PAW files here are lighter."}, "values": {"host_band_gap_in_HSE06_eV": 0.6, "stable_charges": [1, -1], "transition_levels": [{"charges": "+1/-1", "above_valence_band_eV": 0.44, "below_conduction_band_eV": 0.16}], "formation_energy_with_fermi_level_at_valence_band_top_eV": {"+1": 0.97, "-1": 1.86}, "formation_energy_with_fermi_level_in_mid_gap_eV": 1.28, "growth_for_these_energies": {"favours_the_defect": "most", "chemical_potentials_from_elements_at_0_K_eV": {"F": -3.45, "Te": -0.22}, "in_equilibrium_with": ["elemental Sb", "solid Sb₂Te₃ from the Materials Project", "solid Bi₂Te₃ from the Materials Project", "solid BiF₃ from the Materials Project"]}}, "bader_charges": {"method": "Bader's partition of r²SCAN+rVV10's density in our DFT code, on VASP's structures and spins, in units of e. They are usually much smaller than formal charges.", "by_the_cell's_charge": {"+1": {"guest": -0.8, "atom_that_it_replaces": -0.61, "nearest_neighbours": [{"element": "Bi", "count": 2, "mean_charge": 0.97, "in_the_perfect_crystal": 0.77}, {"element": "Sb", "count": 1, "mean_charge": 0.68, "in_the_perfect_crystal": 0.6}]}, "−1": {"guest": -0.82, "atom_that_it_replaces": -0.61, "nearest_neighbours": [{"element": "Bi", "count": 2, "mean_charge": 0.91, "in_the_perfect_crystal": 0.77}, {"element": "Sb", "count": 1, "mean_charge": 0.73, "in_the_perfect_crystal": 0.6}]}}}, "second_code": {"method": "Our DFT code repeated the stable states in r²SCAN+rVV10 as single points on VASP's structures and spins, with its own PAW files and its own energies of the elements. It then searched each for a lower electronic state, with the spin free and the atoms held. The structures, the band edges, any change in a larger supercell and any hydrogen-like estimate are taken from the first calculation, so those aren't checked.", "levels_above_valence_band": {"(+1/−1)": {"VASP_eV": 0.44, "dft_eV": 0.46, "difference_as_percent_of_the_gap": 2.1}}, "formation_energy_from_the_elements_in_mid_gap": {"VASP_eV": -2.01, "dft_eV": -1.96, "difference_as_percent": 2.6}, "search_by_charge": {"+1": "It found no state more than 0.05 eV lower.", "−1": "It found no state more than 0.05 eV lower."}}}, "HSE06": {"method": {"name": "HSE06 supercell at one k-point, with the atoms relaxed from where r²SCAN+rVV10 left them after a search in PBEsol, and corrected for its size, with r²SCAN+rVV10's changes of energy in a larger supercell of 100 atoms at four k-points", "program": "Our DFT code, after the semilocal runs in VASP 6.6.1, with our own scripts for the search, the relaxations and the size correction", "known_error": "As it's run here, 19 levels of single donors were 0.10 eV from measured ones on average, or 32% of their mean depth. It gave no value for 1 more, which may be the harder ones. For impurities of all sorts it missed our pass mark in Ge, since it lacked over a fifth of the levels and it often mistook the change from one guest to another: 30 levels were 24% of the gap off on average, and mostly too high. The tests of the method as it's run here weren't blind: the calculation, and our rules for which values count, were refined after results on those cases had been seen, though nothing was fitted to them. With an earlier build of VASP, no larger supercell and the atoms held, a blind test missed our pass mark on 20 donors, whose depths were 0.13 eV from measured ones on average (59% of the mean depth)."}, "values": {"host_band_gap_eV": 0.63, "stable_charges": [1, -1], "transition_levels": [{"charges": "+1/-1", "above_valence_band_eV": 0.48, "below_conduction_band_eV": 0.15}]}}, "DD-RSH-CAM": {"method": {"name": "DD-RSH-CAM supercell at one k-point, with the atoms relaxed from where r²SCAN+rVV10 left them after a search in PBEsol, and corrected for its size, with r²SCAN+rVV10's changes of energy in a larger supercell of 100 atoms at four k-points", "program": "Our DFT code, after the semilocal runs in VASP 6.6.1, with our own scripts for the search, the relaxations and the size correction", "known_error": "As it's run here, 20 levels of single donors were 0.15 eV from measured ones on average, or 50% of their mean depth, and mostly too deep. For impurities of all sorts it missed our pass mark in Ge, since it lacked over a fifth of the levels and it often mistook the change from one guest to another: 30 levels were 23% of the gap off on average, and mostly too high. The tests of the method as it's run here weren't blind: the calculation, and our rules for which values count, were refined after results on those cases had been seen, though nothing was fitted to them. With an earlier build of VASP, no larger supercell and the atoms held, a blind test missed our pass mark on 17 donors, whose depths were 0.19 eV from measured ones on average (79% of the mean depth)."}, "values": {"host_band_gap_eV": 0.47, "stable_charges": [1, -1], "further_charges_may_be_stable": true, "transition_levels": [{"charges": "+1/-1", "above_valence_band_eV": 0.38, "below_conduction_band_eV": 0.09}]}}}, "agreement": "The functionals r²SCAN+rVV10, HSE06 and DD-RSH-CAM agree that this defect can turn positive (a donor level) or negative (an acceptor level), and that it is stable at a charge of +1 and −1. A level counts here however deep it is, and needn't dope the crystal. Further charges may be stable in DD-RSH-CAM. The one level that can be compared is (+1/−1): r²SCAN+rVV10, HSE06 and DD-RSH-CAM put it 73%, 76% and 81% of the way up their gaps, and differ by 8% of the gap. These results aren't independent: the hybrids start from r²SCAN+rVV10's structures and spins, or from each other's, and try no other charge, and r²SCAN+rVV10 takes HSE06's band edges.", "formation_energy_from_the_elements_in_mid_gap": {"about": "The guest comes from its element at 0 K, and any atom that it replaces returns to its own, so no compound limits their chemical potentials. The Fermi level is in the middle of HSE06's gap, and each method has its own lowest charge there. The elements have r²SCAN's structures and magnetic orders in each method, but for weak moments and moves worth under 0.05 eV, and any change that r²SCAN found in a larger supercell is added in each. Unless it's noted otherwise, the r²SCAN and rev-vdW-DF2 values are VASP's, shifted by our DFT code's difference from it on single points in r²SCAN. The HSE06 value comes from the same code and supercells as its levels, with no dispersion forces. The rev-vdW-DF2 value comes from single points in VASP on r²SCAN's structures and spins, at each charge within 0.5 eV of the lowest in r²SCAN. HSE06's and rev-vdW-DF2's formation energies haven't been checked against measurements.", "r²SCAN+rVV10": {"program": "VASP, shifted towards our DFT code", "charge": 1, "energy_eV": -1.96}, "HSE06": {"program": "our DFT code", "charge": 1, "energy_eV": -1.93, "by_charge_with_fermi_level_at_valence_band_top_eV": {"+1": -2.24, "−1": -1.28}}, "rev-vdW-DF2": {"program": "VASP, shifted towards our DFT code", "charge": 1, "energy_eV": -1.91}, "agreement": {"on_the_sign": "they agree", "spread_eV": 0.05, "spread_as_percent_of_the_mean_size": 3}}, "explaining_quantities": {"about": "These are for the first supercell, and the charges that came out stable, except those whose energy is only an estimate. Each functional relaxes from the last one's structure, and stops once it's predicted to gain under 8 meV more (16 in r²SCAN, after its first step), so distances may be a few hundredths of an Å off its own minimum, or still the last one's. One k-point can split bonds that should be equal, by as much as 6% for a soft centre in a narrow gap, and so a splitting of that size doesn't show a real distortion. A guest's move off its site may be false too. Orbitals are Kohn–Sham ones at the supercell's one k-point, which misses the band edges, and count from that functional's own valence-band top with no correction for the cell's charge, so they aren't transition levels. The nearest atoms needn't all be bonded.", "host_band_edges_on_r²SCAN+rVV10's_structure_with_the_mean_potentials_aligned": {"r²SCAN+rVV10": {"valence_band_top_eV": 0.0, "conduction_band_bottom_eV": 0.44}, "HSE06": {"valence_band_top_eV": -0.16, "conduction_band_bottom_eV": 0.44}}, "host_static_permittivity_in_r²SCAN_principal_values": [27.1, 157.0, 159.9], "r²SCAN+rVV10": {"moments_and_shares": "within VASP's atomic spheres", "nearest_atoms_of_the_replaced_atom_Å": {"Sb": [3.22, 3.22], "Bi": [3.22, 3.22, 3.24, 3.24]}, "by_charge": {"+1": {"nearest_atoms_Å": {"Bi": [2.43, 2.46], "Sb": [2.86], "Te": [3.65, 3.77, 3.8]}, "guest_off_its_site_Å": 1.09, "largest_move_of_a_host_atom_Å": 0.18, "the_cell's_moment_μB": 0, "highest_filled_orbital": {"eV": -0.24, "percent_on_the_guest": 0}, "lowest_empty_orbital": {"eV": 0.56, "percent_on_the_guest": 1}}, "-1": {"nearest_atoms_Å": {"Sb": [2.48], "Bi": [2.5, 2.56], "Te": [3.55, 3.59, 3.65]}, "guest_off_its_site_Å": 1.33, "largest_move_of_a_host_atom_Å": 0.63, "the_cell's_moment_μB": 0, "highest_filled_orbital": {"eV": -0.19, "percent_on_the_guest": 0}, "lowest_empty_orbital": {"eV": 0.62, "percent_on_the_guest": 0}}}}, "HSE06": {"moments_and_shares": "Hirshfeld's and Voronoi's, in our DFT code", "nearest_atoms_of_the_replaced_atom_Å": {"Sb": [3.21, 3.21], "Bi": [3.21, 3.21, 3.23, 3.23]}, "by_charge": {"+1": {"nearest_atoms_Å": {"Bi": [2.43, 2.47], "Sb": [2.88], "Te": [3.62, 3.76, 3.78]}, "guest_off_its_site_Å": 1.1, "largest_move_of_a_host_atom_Å": 0.19, "the_cell's_moment_μB": 0, "highest_filled_orbital": {"eV": -0.23, "percent_on_the_guest": 0}, "lowest_empty_orbital": {"eV": 0.87, "percent_on_the_guest": 2}}, "-1": {"nearest_atoms_Å": {"Bi": [2.5, 2.58], "Sb": [2.52], "Te": [3.57, 3.57, 3.64]}, "guest_off_its_site_Å": 1.3, "largest_move_of_a_host_atom_Å": 0.79, "the_cell's_moment_μB": 0, "highest_filled_orbital": {"eV": -0.26, "percent_on_the_guest": 0}, "lowest_empty_orbital": {"eV": 0.92, "percent_on_the_guest": 1}}}}, "DD-RSH-CAM": {"moments_and_shares": "Hirshfeld's and Voronoi's, in our DFT code", "nearest_atoms_of_the_replaced_atom_Å": {"Sb": [3.21, 3.22], "Bi": [3.22, 3.22, 3.24, 3.24]}, "by_charge": {"+1": {"nearest_atoms_Å": {"Bi": [2.41, 2.45], "Sb": [2.87], "Te": [3.61, 3.75, 3.78]}, "guest_off_its_site_Å": 1.13, "largest_move_of_a_host_atom_Å": 0.19, "the_cell's_moment_μB": 0, "highest_filled_orbital": {"eV": -0.25, "percent_on_the_guest": 0}, "lowest_empty_orbital": {"eV": 0.68, "percent_on_the_guest": 2}}, "-1": {"nearest_atoms_Å": {"Sb": [2.48], "Bi": [2.48, 2.56], "Te": [3.53, 3.56, 3.62]}, "guest_off_its_site_Å": 1.36, "largest_move_of_a_host_atom_Å": 0.66, "the_cell's_moment_μB": 0, "highest_filled_orbital": {"eV": -0.21, "percent_on_the_guest": 1}, "lowest_empty_orbital": {"eV": 0.72, "percent_on_the_guest": 1}}}}}, "structure": {"host": {"relaxed_in": "r²SCAN+rVV10", "relaxed_by": "our DFT code", "cell": {"a": 7.526, "b": 4.339, "c": 10.692, "beta": 103.61}, "sites": [["Bi", "2m", 0.3967, 0, 0.1951], ["Sb", "2n", 0.1013, 0.5, 0.8084], ["Te", "1a", 0, 0, 0], ["Te", "1e", 0.5, 0.5, 0], ["Te", "2m", 0.2064, 0, 0.646], ["Te", "2n", 0.2771, 0.5, 0.3604]], "starting_structure": "an ordered model of a disordered alloy, made by putting other elements into a structure from the Materials Project or the Crystallography Open Database and relaxing it with the learned potential PET-OMat"}, "defect_in_r²SCAN+rVV10": {"supercell_vectors_Å": [[-7.526, 8.678, 0.004], [5.016, 4.339, 10.388], [2.51, 8.678, -10.393]], "the_16_nearest_atoms_from_the_guest_by_charge_Å": {"+1": [["Bi", 1.02, 1.98, -0.96], ["Bi", 1.02, -2.04, -0.92], ["Sb", -2.65, -0.02, -1.08], ["Te", 2.41, -0.02, -2.74], ["Te", -1.51, -2.2, -2.67], ["Te", -1.52, 2.22, -2.68], ["Sb", 2.38, -0.03, 3.24], ["Bi", -1.45, 2.11, 3.13], ["Bi", -1.44, -2.16, 3.19], ["Te", 3.55, 2.11, 1.08], ["Te", 3.58, -2.17, 1.05], ["Te", -0.17, 4.27, 1.09], ["Te", -0.18, -4.32, 1.07], ["Te", -3.88, -2.18, 1.07], ["Te", -3.93, 2.13, 1.1], ["Sb", 4.82, -0.03, -0.93]], "-1": [["Sb", -2.33, 0.0, -0.86], ["Bi", 1.24, 2.04, -0.73], ["Bi", 1.29, -2.08, -0.76], ["Te", -1.28, -2.21, -2.47], ["Te", -1.3, 2.25, -2.46], ["Te", 2.65, 0.0, -2.51], ["Sb", 1.97, -0.11, 3.24], ["Bi", -0.9, -1.8, 3.31], ["Bi", -1.17, 2.11, 3.42], ["Te", -3.6, -2.16, 1.35], ["Te", 0.07, 4.28, 1.33], ["Te", 0.06, -4.29, 1.3], ["Te", -3.67, 2.18, 1.36], ["Te", 3.78, 2.1, 1.32], ["Te", 3.78, -2.14, 1.3], ["Sb", -2.46, -4.39, -0.7]]}}}, "notes": {"on all the methods": ["Charges from +1 to −1 were calculated, in a supercell of 50 atoms whose images lie 11.5 Å apart. There, at one mean-value k-point, away from Γ, VASP relaxed 58 defect structures with PBEsol, and then, with r²SCAN+rVV10, the best at each charge that the defect held. A relaxation stops, often at its first step in the second functional, once it is predicted to gain under 4 meV more in the first or 8 meV in the second (16 after its first step), and that gain is counted. One that runs out of steps may have up to 50 meV left. The size correction (after Kumagai and Oba) uses a static permittivity of 27 to 160 by axis. Across a direct gap of only 0.47 eV that permittivity may be too large, and so the correction too small. It may also be unconverged. Of the structures in PBEsol, 16 began from random distortions on the reported site, at charges of +1 and −1. Where PBEsol left other forms near the best there, the lowest few were relaxed in r²SCAN+rVV10 too. Last, two in PBEsol began from the best structure of a nearby charge. That stage found no clearly lower state that is counted. Since the first supercell's size can decide between close structures, three more of them, at charges of +1 and −1, were relaxed in r²SCAN+rVV10 in a larger one too. No clearly lower state came of that. Each of three sites of Te had its own search through the charges. The numbers here are for the site Te2, on which the defect costs least in r²SCAN+rVV10, to within 0.05 eV, at a charge of −1. Of the four sites that Te has, only three were calculated.", "The levels on the other sites are only for information, and are from r²SCAN+rVV10's energies in the first supercell, counted from HSE06's valence-band top. On Te4 it costs 0.02 eV less in mid-gap, and has (+1/−1) at 0.53 eV. On Te1 it costs 0.21 eV more in mid-gap, and has (+1/−1) at 0.33 eV.", "Only the nearest neighbours are listed, so longer bonds may be left out.", "An element's sites are numbered in the order in which the structure lists them.", "Every value leaves out spin–orbit coupling, which in r²SCAN+rVV10 narrows the host's gap by 0.35 eV (78%).", "The host was relaxed with its symmetry kept. On a coarser k-mesh that both codes took, VASP's gap with the supercell's PAW files differs from our DFT code's in HSE06 by −0.069 eV (−11.4%), and in DD-RSH-CAM by −0.055 eV (−11.9%). The conduction-band bottom is set by our DFT code's gap, so depths below it from VASP's cells would change by as much against VASP's own.", "DD-RSH-CAM's share of exact exchange comes from the electronic permittivity in r²SCAN, and wasn't made self-consistent. Fitted to the screening in the random-phase approximation on r²SCAN's bands, its inverse range is 1.17 Å⁻¹.", "Spin–orbit coupling closes the host's gap in r²SCAN, or nearly does, and may invert its bands, so that gap's change may understate how far the edges move.", "The search can still miss a lower structure. In 91 settled defects of a random sample, twelve further random starting structures at each charge that they held lowered the least energy at some Fermi level by over 0.1 eV in 11, in r²SCAN's first supercell. The median of those falls was 0.4 eV (17% of the gap), and the largest 1.9 eV. Counting unstable charges too, 27 of 424 states fell by over 0.1 eV. This record's values include no such further random structures.", "To scale any error here, 0.1 eV is 17% of this crystal's gap in HSE06. The tests and other runs of ours that the methods' notes cite mostly used earlier builds of the programs."], "on r²SCAN+rVV10": ["Aligned by the mean electrostatic potential, HSE06's valence-band top lies 0.16 eV below r²SCAN+rVV10's, and its conduction-band bottom 0.01 eV above r²SCAN+rVV10's, whose gap is 0.44 eV with the supercell's settings. Unless it is said below, a deep level stays put while those edges move, so its depth changes by that edge's shift.", "With r²SCAN+rVV10, VASP also relaxed the states that are stable or nearly so in a larger supercell, of 100 atoms whose images lie 15.1 Å apart, and corrected them likewise. That changed their energies by +0.08 eV at +1 and +0.07 eV at −1. In that cell they and the perfect crystal were last relaxed with four k-points in place of one, which by itself changed their energies by up to 0.01 eV. The results include those changes, while the structures are the first cell's. Any other charge takes the change of the nearest one that was repeated. Counting from the valence-band top, the first cell alone gave (+1/−1) at 0.45 eV.", "The level (+1/−1) takes more than one electron at once (negative U), and there the charge 0 lies 0.16 eV higher by a hydrogen-like estimate.", "At a charge of +1, it has 2 Bi at 2.43 to 2.46 Å and 1 Sb at 2.86 Å, where Te had 2 Sb at 3.21 Å and 4 Bi at 3.23 Å (of which 2 Bi are now 4.04 to 4.12 Å away and 1 Sb is now 4.02 Å away), and lies 1.1 Å off the site. At a charge of −1, it has 1 Sb at 2.48 Å and 2 Bi at 2.50 to 2.56 Å, where Te had 2 Sb at 3.21 Å and 4 Bi at 3.23 Å (of which 2 Bi are now 3.88 to 4.19 Å away and 1 Sb is now 3.80 Å away), and lies 1.3 Å off the site.", "These energies put the crystal 2 meV per atom above its competing phases of other formulas, which is within the functional's error, so it is taken as level with them, which narrows the chemical potentials' range or fixes them.", "F₂ is taken as no richer than at 1000 K and 1 bar, and all else is at 0 K.", "The chemical potentials rest on energies at 0 K in r²SCAN+rVV10, by our DFT code, of the elements, the host and any competing phases, each relaxed within its symmetry and searched for lower magnetic states in small cells. Those phases were picked from lists of known and predicted crystals by earlier calculations and learned potentials' estimates, so one may have been missed. Unmeasured cells that seem to be only the host with a little of the guest weren't counted."], "on HSE06": ["Our DFT code then relaxed the perfect cell and two of the defect's structures in HSE06, on the same lattice but without dispersion forces. The perfect cell's atoms moved by up to 0.05 Å, which gained 0.05 eV, and the defect's structures were given the same moves beforehand. The valence-band top and the gap of 0.63 eV are HSE06's by our DFT code for the crystal's own cell, whose atoms were relaxed likewise, but on a k-mesh and with its symmetry kept. That widened the gap by 0.03 eV.", "At each structure's end our DFT code searched for a lower electronic state, with the net spin free. The atoms were held in that search, so it can miss a state that is lower only once they have moved. For the states that count it found none more than 0.03 eV lower.", "With r²SCAN+rVV10, VASP also relaxed the states that are stable or nearly so in a larger supercell, of 100 atoms whose images lie 15.1 Å apart, and corrected them likewise. That changed their energies by +0.08 eV at +1 and +0.07 eV at −1. In that cell they and the perfect crystal were last relaxed with four k-points in place of one, which by itself changed their energies by up to 0.01 eV. HSE06 wasn't run in that cell, and its energies at those charges are given the same changes. Any other charge takes the change of the nearest one that was repeated.", "As the Fermi level rises through the gap, the defect's charge goes from +1 to −1. (+1/−1) lies 0.48 eV above the valence-band top and 0.15 eV below the conduction-band bottom. It takes more than one electron at once (negative U), and there the charge 0 lies 0.15 eV higher by a hydrogen-like estimate.", "Counting from the valence-band top, the study from r²SCAN+rVV10's energies, in HSE06's gap of 0.60 eV on r²SCAN's structure, has (+1/−1) at 0.44 eV.", "At a charge of +1, it has 2 Bi at 2.43 to 2.47 Å and 1 Sb at 2.88 Å, where Te had 2 Sb at 3.20 Å and 4 Bi at 3.22 Å (of which 2 Bi are now 4.08 to 4.13 Å away and 1 Sb is now 4.02 Å away), and lies 1.1 Å off the site. At a charge of −1, it has 2 Bi at 2.50 to 2.58 Å and 1 Sb at 2.52 Å, where Te had 2 Sb at 3.20 Å and 4 Bi at 3.22 Å (of which 2 Bi are now 3.90 to 4.31 Å away and 1 Sb is now 3.71 Å away), and lies 1.3 Å off the site, and one Sb atom has moved 0.8 Å towards the defect's site.", "The defect's own relaxation in HSE06 gained 0.03 eV at +1 and 0.10 eV at −1."], "on DD-RSH-CAM": ["Our DFT code then relaxed the perfect cell and two of the defect's structures in DD-RSH-CAM, on the same lattice but without dispersion forces. The perfect cell's atoms moved by up to 0.02 Å, which gained 0.00 eV, and the defect's structures were given the same moves beforehand. The valence-band top and the gap of 0.47 eV are DD-RSH-CAM's by our DFT code for the crystal's own cell, whose atoms were relaxed likewise, but on a k-mesh and with its symmetry kept. That widened the gap by 0.01 eV. DD-RSH-CAM's share of exact exchange falls from 100% at short range to 3% at long range, which is the inverse of the crystal's electronic permittivity, and is half way between at 0.4 Å.", "At each structure's end our DFT code searched for a lower electronic state, with the net spin free. The atoms were held in that search, so it can miss a state that is lower only once they have moved. For the states that count it found none more than 0.03 eV lower.", "With r²SCAN+rVV10, VASP also relaxed the states that are stable or nearly so in a larger supercell, of 100 atoms whose images lie 15.1 Å apart, and corrected them likewise. That changed their energies by +0.08 eV at +1 and +0.07 eV at −1. In that cell they and the perfect crystal were last relaxed with four k-points in place of one, which by itself changed their energies by up to 0.01 eV. DD-RSH-CAM wasn't run in that cell, and its energies at those charges are given the same changes. Any other charge takes the change of the nearest one that was repeated.", "As the Fermi level rises through the gap, the defect's charge goes from +1 to −1. (+1/−1) lies 0.38 eV above the valence-band top and 0.09 eV below the conduction-band bottom. It takes more than one electron at once, but there the charge 0 lies 0.09 eV higher by a hydrogen-like estimate, so near that a negative U isn't shown.", "Counting from the valence-band top, the study from r²SCAN+rVV10's energies, in HSE06's gap of 0.6 eV, has (+1/−1) at 0.44 eV. That puts (+1/−1) 0.16 eV below HSE06's conduction-band bottom.", "At a charge of +1, it has 2 Bi at 2.41 to 2.45 Å and 1 Sb at 2.87 Å, where Te had 2 Sb at 3.21 Å and 4 Bi at 3.23 Å (of which 2 Bi are now 4.11 to 4.16 Å away and 1 Sb is now 4.06 Å away), and lies 1.1 Å off the site. At a charge of −1, it has 2 Bi at 2.48 to 2.56 Å and 1 Sb at 2.48 Å, where Te had 2 Sb at 3.21 Å and 4 Bi at 3.23 Å (of which 2 Bi are now 3.94 to 4.25 Å away and 1 Sb is now 3.82 Å away), and lies 1.4 Å off the site.", "The defect's own relaxation in DD-RSH-CAM gained 0.02 eV at +1 and 0.03 eV at −1.", "The level (+1/−1) lies so near the conduction-band bottom that the charge −1 may not be stable."]}, "run_times": ["HSE06 single point, with a search for lower states, in our DFT code (50 atoms): 761 s on 8 vCPUs (AMD EPYC).", "HSE06 relaxation, with a search for lower states, in our DFT code, 3 runs (50 atoms): 468 to 1,314 s each on 8 vCPUs (AMD EPYC, Intel Xeon).", "HSE06 band edges of the host in our DFT code, 2 runs (10 atoms): 32 to 43 s each on 16 vCPUs (Intel Xeon).", "HSE06 relaxation of the host's own cell in our DFT code (10 atoms): 47 s on 8 vCPUs (AMD EPYC).", "DD-RSH-CAM single point, with a search for lower states, in our DFT code (50 atoms): 607 s on 8 vCPUs (AMD EPYC).", "DD-RSH-CAM relaxation, with a search for lower states, in our DFT code, 3 runs (50 atoms): 447 to 1,956 s each on 8 vCPUs (AMD EPYC, Intel Xeon).", "DD-RSH-CAM band edges of the host in our DFT code, 2 runs (10 atoms): 37 to 41 s each on 16 vCPUs (Intel Xeon).", "DD-RSH-CAM relaxation of the host's own cell in our DFT code (10 atoms): 58 s on 8 vCPUs (AMD EPYC).", "HSE06 single point of a reference in our DFT code, 2 runs (2 to 3 atoms): 5 to 43 s each on 8 vCPUs (AMD EPYC).", "r²SCAN+rVV10 single point, with a search for lower states, in our DFT code, 3 runs (50 atoms): 97 to 98 s each on 8 vCPUs (AMD EPYC).", "r²SCAN+rVV10 single point of a reference in our DFT code, 2 runs (2 to 3 atoms): 4 to 8 s each on 8 vCPUs (AMD EPYC)."]}